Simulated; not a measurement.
{"formula": "BaSe", "space_group": "Fm-3m", "property": "an insulator's onset of absorption, refractive index and limiting solar efficiency", "method": {"name": "an absorption spectrum, starting from the crystal as relaxed in r²SCAN+rVV10", "program": "dft", "settings": {"gap": "own", "wavelength": 589, "thickness": 500}, "run_in": "r²SCAN+rVV10", "by_quantity": ["optical gap: r²SCAN+rVV10 with independent particles and r²SCAN+rVV10's gap, where absorption reaches 1 per μm; by direct transitions alone, 0.20 eV above the indirect gap", "birefringence: r²SCAN+rVV10 with independent particles and r²SCAN+rVV10's gap, at 589 nm; in size", "birefringence: r²SCAN+rVV10 with independent particles and r²SCAN+rVV10's gap, at long wavelengths; in size", "electronic permittivity: r²SCAN+rVV10 with independent particles and r²SCAN+rVV10's gap", "refractive index: r²SCAN+rVV10 with independent particles and r²SCAN+rVV10's gap, at 589 nm", "refractive index: r²SCAN+rVV10 with independent particles and r²SCAN+rVV10's gap, at long wavelengths"], "in_general": "Direct transitions are summed as independent particles, usually on r²SCAN's bands, and all are moved by one shift, to the chosen method's least direct gap. Excitons, local fields, phonons and spin–orbit coupling are left out. Abbe numbers are typically a quarter too high, and absorption near the edge is often only half the measured. The DFT code gives the shifted dielectric function and the gap's transitions, from few k-points, since it interpolates by k·p theory. Our own scripts work out the absorption, indices, Kane energy and a film's limiting efficiency under NREL's ASTM G173 spectrum."}, "structure": {"cell": {"a": 6.608}, "sites": [["Ba", "4a", 0, 0, 0], ["Se", "4b", 0.5, 0.5, 0.5]], "relaxed_in": "r²SCAN+rVV10", "starting_structure": "a measured one from the Crystallography Open Database"}, "values": {"photon_energy_at_which_absorption_reaches_1_per_μm_in_eV": "2.51 (by direct transitions alone, 0.20 eV above the indirect gap)", "height_of_the_onset_of_absorption_above_the_band_gap_in_eV": 0.2, "Kane_energy_of_the_transition_across_the_least_direct_gap_in_eV": 2.63, "spread_of_the_onset_of_absorption_between_polarisations_in_eV": 0, "absorption_coefficient_at_589_nm_in_per_μm": 0, "limiting_solar_efficiency_of_a_film_500_nm_thick_in_%": 11.1, "refractive_index_at_589_nm": 2.46, "refractive_index_at_589_nm_if_that_lies_below_the_direct_gap": 2.46, "long-wave_refractive_index_by_independent_particles": 2.26, "electronic_permittivity_by_independent_particles": 5.11, "birefringence_at_589_nm": 0, "birefringence_at_589_nm_if_that_lies_below_the_direct_gap": 0, "long-wave_birefringence_by_independent_particles": 0, "Abbe_number": null}, "notes_on_the_results": {"notes": ["Optical spectrum by independent particles, in the DFT code with r²SCAN+rVV10, without excitons, local fields, phonons or spin–orbit coupling. The least direct gap is the same as in r²SCAN+rVV10, 2.51 eV. The band gap in r²SCAN+rVV10 is 2.31 eV, and without phonons nothing is absorbed between the two.", "The transition across r²SCAN+rVV10's least direct gap, at X, is allowed: its Kane energy 2|p|²/m is 2.63 eV, as a mean over polarisations. That is summed over the 2 transitions within about 0.03 eV of the lowest.", "Averaged over polarisations, absorption reaches 1 per μm (10⁴ cm⁻¹) at 2.51 eV, which is 0.20 eV above the band gap of 2.31 eV, and 10 per μm at 2.87 eV. At 589 nm (2.10 eV) there is none.", "Up to 10 eV, the mean ε₂ has peaks of 7.5 at 6.1 eV, 7.6 at 6.8 eV and 2.5 at 9.7 eV.", "With the ions held, the mean permittivity is 5.11 in the static limit, for a long-wave index of 2.26. At 589 nm the refractive index is 2.46. The index rises by 0.3553 from 656 to 486 nm, for an Abbe number of 4.1, which doesn't count, since the crystal absorbs at or near those wavelengths.", "Sunlight (AM1.5G) offers 8.9 mA/cm² above the band gap of 2.31 eV, of which a film 500 nm thick on a mirror, with no reflection at its front, absorbs 6.0 by direct transitions. With only the radiative loss of a perfect absorber with that gap, the film's efficiency would be 11.1%."]}, "run_times": {"this_calculation": ["r²SCAN+rVV10 single point with independent-particle optics, 2 runs (2 atoms, 6×6×6 k-mesh): 4 s (1 k-point for the optics, 11 empty bands) and 11 s (19 empty bands) on 4 vCPUs (Intel Xeon)."]}}